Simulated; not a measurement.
{"formula": "CaMg2Ga", "space_group": "P4/nmm", "property": "electric field gradients and quadrupole couplings", "method": {"name": "r²SCAN", "program": "dft", "known_error": "In our tests on 74 crystals, 83 quadrupole couplings of various elements lay typically 10% from the measured ones, and within 25% four times in five, though small ones can be far off."}, "notes": ["The gradients are for atoms at rest. Vzz is the tensor's principal value of largest size. A coupling is the size of eQVzz/h, for the isotope's tabulated quadrupole moment Q (Stone, IAEA, INDC(NDS)-0833, 2021). A site's number counts its element's sites in the structure's order."], "caution": "Some of these results are doubtful; see the notes after them.", "values": {"sites": {"Ca": {"Vzz_1e21_V_per_m2": 1.31, "asymmetry": 0.0, "isotope": "43Ca", "quadrupole_coupling_size_MHz": 1.3, "highest_NQR_line_MHz": 0.278}, "Mg1": {"Vzz_1e21_V_per_m2": -0.74, "asymmetry": 0.0, "isotope": "25Mg", "quadrupole_coupling_size_MHz": 3.55, "highest_NQR_line_MHz": 1.07}, "Mg2": {"Vzz_1e21_V_per_m2": -1.2, "asymmetry": 0.0, "isotope": "25Mg", "quadrupole_coupling_size_MHz": 5.79, "highest_NQR_line_MHz": 1.74}, "Ga": {"Vzz_1e21_V_per_m2": -1.97, "asymmetry": 0.0, "Vzz_axis": "along c (towards a neighbouring Mg)", "isotope": "69Ga", "quadrupole_coupling_size_MHz": 8.15, "highest_NQR_line_MHz": 4.08}}}, "structure": {"origin_choice": 2, "cell": {"a": 4.248, "c": 10.966}, "sites": [["Ca", "2c", 0.25, 0.25, 0.2536], ["Mg", "2a", 0.75, 0.25, 0], ["Mg", "2c", 0.25, 0.25, 0.57], ["Ga", "2c", 0.25, 0.25, 0.8304]], "relaxed_in": "r²SCAN", "starting_structure": "a calculated one from the Alexandria database"}, "ground_state": {"method": "r²SCAN", "program": "dft", "energy_above_hull_meV_per_atom": 41, "magnetic_order": "none"}, "notes_on_the_results": {"notes": ["By Löwdin's projections, Ga's p orbital along the axis of Vzz holds 1.25 electrons, and the two across it 1.08 each on average. These counts move charge from anions to cations, so they compare only between sites with like neighbours, and to about 0.03 electron. In our tests an imbalance of under 0.2 electron followed the gradient poorly.", "At Ca, Mg1 and Mg2, a coarser mesh of k-points may change the gradient by up to a quarter, or by 0.04 × 10²¹ V/m² where it is small.", "The remaining notes are on the crystal's structure and ground state.", "The crystal lies 41 meV per atom above another structure of this formula, one from Alexandria in space group Cmcm."]}, "run_times": {"this_property": ["r²SCAN single point with electric field gradients (8 atoms, 1,960 k-points): 15 s on 16 vCPUs (Intel Xeon).", "r²SCAN single point with electric field gradients (8 atoms, 968 k-points): 15 s on 4 vCPUs (AMD EPYC).", "r²SCAN single point (8 atoms, 432 k-points): 22 s on 4 vCPUs (Intel Xeon).", "Together these used 6.5 vCPU-minutes."]}}